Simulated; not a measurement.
{"formula": "Ba4InIr3O12", "space_group": "C2/m", "property": "relaxed structure and formation energy", "method": {"name": "r²SCAN", "program": "Our DFT code, and our DFT code for spin–orbit coupling, in r²SCAN's locally collinear form", "known_error": "On oxides and halides in our tests, it missed measured formation enthalpies by 0.07 eV per atom and volumes by 1% on average. Its competing phases and elements may have used any of our builds. Put on one zero, their energies agreed within 0.13 meV per atom in nine of ten, but about one magnetic run in fifty ended in another state."}, "notes": ["A learned potential took the relaxation's first steps, and DFT finished it. No distortion of lower symmetry was looked for, except any that an order of spins or orbitals brings, so the crystal may be unstable against one.", "The values with spin–orbit coupling rest on a further run, with no atom moved and the spins started along c. All the others leave it out. In our tests on six compounds, our DFT code and VASP differed by 0.01 eV per atom on average in the coupling's effect on the formation energy.", "The hull is built from a list of measured and predicted phases of these elements, in the same method. Most of those were relaxed by a learned potential and then loosely by DFT, which in a few left the potential's cell as it was.", "In our tests the cohesive energies of 22 transition metals missed by 0.4 eV per atom on average, and a compound carries its elements' errors in proportion.", "The states at the Fermi level are averaged over about 0.1 eV.", "A label such as Ba1 counts that element's sites, in the structure's order.", "The formation energy is relative to bcc Ba, tetragonal In, fcc Ir and O₂ molecules.", "Our list of phases has no other structure of this formula, so none was compared.", "Its two gaps alone don't show whether spin–orbit coupling has inverted the bands.", "Without a U, r²SCAN can turn an insulating oxide or halide with moments into a metal.", "The magnetic orders were compared without spin–orbit coupling, which is strong on Ir, and can change which is lowest.", "r²SCAN can give a metal moments that are too large, or that the real one lacks, and can choose the wrong order."], "values": {"formation_energy_eV_per_atom": -1.954, "energy_above_hull_meV_per_atom": 0, "cohesive_energy_eV_per_atom": 5.25, "band_gap_eV": 0.0, "states_at_fermi_level_per_eV_per_atom": 0.29, "unenhanced_sommerfeld_coefficient_mJ_per_K2_per_mol_of_atoms": 0.67, "density_g_per_cm3": 8.34, "volume_Å3_per_atom": 14.27, "magnetic_order": "antiferromagnetic", "kind_of_order_is_decided_in_this_method": true, "net_moment_μB_per_formula_unit": 0.0, "formation_energy_with_spin_orbit_eV_per_atom": -1.972, "band_gap_with_spin_orbit_eV": 0.16, "dimensions_of_bonding": 3, "is_polar": false, "nearest_neighbours_Å": {"Ir–O": 1.96, "In–O": 2.14, "Ba–O": 2.75}, "neighbours": {"Ba1": "12 O at 2.80 to 3.35 Å [BaO₁₂ anticuboctahedron]", "Ba2": "12 O at 2.75 to 3.14 Å [BaO₁₂ cuboctahedron]", "In": "6 O (4 at 2.14 and 2 at 2.15 Å) [InO₆ octahedron]", "Ir1": "6 O (4 at 2.02 and 2 at 2.03 Å) and 2 Ir at 2.53 Å [IrO₆ octahedron, angles 83 to 97°]", "Ir2": "6 O at 1.96 to 2.05 Å and 1 Ir at 2.53 Å [IrO₆ octahedron, angles 83 to 93°]", "O1": "1 Ir at 1.99 Å, 1 In at 2.15 Å (Ir–O–In 167°) and 4 Ba (1 at 2.75, 2 at 2.92 and 1 at 3.35 Å)", "O2 and O4": "2 Ir at 2.02 to 2.05 Å (77 to 78° apart) and 4 Ba at 2.80 to 3.11 Å", "O3": "1 Ir at 1.96 Å, 1 In at 2.14 Å (Ir–O–In 169°) and 4 Ba at 2.80 to 3.14 Å"}, "shortest_distances_of_other_pairs_Å": {"Ba–Ir": 3.51, "Ba–In": 3.6}, "lowest_mixture_of_other_formulas": [{"formula": "Ba3InIr2O9", "space_group": "P6_3/mmc", "share_of_atoms": 0.75, "formation_energy_eV_per_atom": -1.994, "structure_is_from": "the Materials Project"}, {"formula": "BaIrO3", "space_group": "Pnma", "share_of_atoms": 0.25, "formation_energy_eV_per_atom": -1.826, "structure_is_from": "our own calculations"}], "energy_above_that_mixture_meV_per_atom": -3}, "structure": {"cell": {"a": 10.159, "b": 5.792, "c": 10.41, "beta": 111.26}, "sites": [["Ba", "4i", 0.1295, 0, 0.3806], ["Ba", "4i", 0.2833, 0, 0.8658], ["In", "2a", 0, 0, 0], ["Ir", "2d", 0, 0.5, 0.5], ["Ir", "4i", 0.4223, 0, 0.2395], ["O", "4i", 0.2251, 0, 0.1041], ["O", "4i", 0.3765, 0, 0.6153], ["O", "8j", 0.0212, 0.2584, 0.8623], ["O", "8j", 0.1231, 0.2695, 0.6369]], "relaxed_in": "r²SCAN", "before_relaxation": {"source": "a guess, made by putting other elements into another crystal's structure, and relaxing or resizing it with learned potentials", "space_group": "C2/m", "cell": {"a": 10.122, "b": 5.829, "c": 10.387, "beta": 111.19}, "sites": [["Ba", "4i", 0.1276, 0, 0.3791], ["Ba", "4i", 0.2861, 0, 0.8688], ["In", "2a", 0, 0, 0], ["Ir", "2d", 0, 0.5, 0.5], ["Ir", "4i", 0.4209, 0, 0.2409], ["O", "4i", 0.2231, 0, 0.1117], ["O", "4i", 0.3782, 0, 0.6179], ["O", "8j", 0.028, 0.2573, 0.8656], ["O", "8j", 0.1208, 0.2648, 0.635]]}}, "notes_on_the_results": {"notes": ["Through its 12 O, Ba1 shares faces with 7 Ba, 1 In and 6 Ir, and corners with 9 Ba and 3 Ir. Through its 12 O, Ba2 shares faces with 7 Ba, 3 In and 4 Ir, and corners with 9 Ba and 3 Ir. Through its 6 O, In shares faces with 8 Ba, and corners with 6 Ir. Through its 6 O, Ir1 shares faces with 6 Ba and 2 Ir, and corners with 6 Ba. Through its 6 O, Ir2 shares faces with 7 Ba and 1 Ir, and corners with 3 Ba and 3 In.", "The BaIrO₃ in the mixture lies 11 meV per atom below a measured form, which is in space group C2/m (COD 4124001).", "The relaxed crystal is itself among the listed phases, one built by analogy with a form of Ba₄NdIr₃O₁₂.", "Its Fermi level lies about 0.4 eV below a gap of about 0.3 eV, with 4 holes between them for every 40 atoms.", "The run with the coupling has a gap of 0.16 eV, and the ground state has none without it, where one under 0.05 eV counts as none. The spins' common axis was held where it started, and another may be lower in energy.", "With spin–orbit coupling, Ir's spin density can point many ways within each atom, and r²SCAN has no unique form for that. The run with it takes the locally collinear form, which follows the spin's direction at each point. The gap and Ir's spin can depend strongly on that choice, and on the code. The projected form, which is our DFT code's default and takes only the spin along one axis, tends to give narrower gaps, and the multicollinear form wider ones. None is known to be the most accurate. We haven't tested this form's energies or densities of states against another code."]}, "run_times": {"relaxation_and_ground_state": ["The learned potential PET-MAD, first guess at the structure, which DFT may not use (20 atoms): 16 s on 4 vCPUs (AMD EPYC).", "Our DFT code, r²SCAN single point (20 atoms, 32 k-points, spin-polarised): 26 s on 4 vCPUs (AMD EPYC).", "Our DFT code, r²SCAN single point, 15 runs: from 8 s (20 atoms, 108 k-points, light settings) to 1.7 min (40 atoms, 200 k-points, spin-polarised) on 16 vCPUs (AMD EPYC), summing to 7.2 min.", "Our DFT code, r²SCAN relaxation, 2 runs (spin-polarised): 77 s (20 atoms, 160 k-points, 10 steps) and 92 s (40 atoms, 80 k-points, 6 steps) on 16 vCPUs (AMD EPYC).", "Our DFT code, r²SCAN single point with band energies (40 atoms, 200 k-points, bands at 141 k-points, spin-polarised): 2.3 min on 16 vCPUs (AMD EPYC).", "Our DFT code, r²SCAN single point (40 atoms, 50 k-points, with the density of states on a finer mesh, spin-polarised): 89 s on 16 vCPUs (Intel Xeon).", "Our DFT code, r²SCAN+SOC single point (40 atoms, 50 k-points, with the density of states on a finer mesh): 46 min on 16 vCPUs (Intel Xeon).", "Our DFT code, r²SCAN+SOC single point with band energies (40 atoms, 50 k-points, bands at 13 k-points, with a search for the band edges over many further k-points): 3.4 min on 16 vCPUs (Intel Xeon).", "Together these used 17 vCPU-hours."]}}